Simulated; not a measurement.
{"what": "The passage of one Nb atom through monolayer h-BN with a six-atom hole (one ring) whose 6 rim atoms each carry one H.", "series": ["Metals through monolayer h-BN with a six-atom hole (one ring) whose 6 rim atoms each carry one H (the metal changes)", "Nb through openings in monolayer h-BN (the opening changes)", "Nb through sheets with a six-atom hole (one ring) whose 6 rim atoms each carry one H (the sheet changes)"], "method": "Plane-wave PAW DFT in our DFT code, with a smooth cutoff about 510 eV, Gaussian smearing of 0.01 eV, a dipole correction and a search for lower electronic states at each minimum and top. Structures, and every value that names no other method, are from r²SCAN+rVV10 on Γ alone, at its own lattice constant. The values of HSE06+rVV10, rev-vdW-DF2, RPBE are single points at those structures, and not their own minima or saddles. HSE06's rVV10 has our DFT code's own fitted damping. RPBE has no dispersion. The periodic cell is neutral, with one guest, and the sheet free-standing, with no substrate, metal film or field. Energies are static, with no zero-point or thermal terms, and with collinear spin and no spin–orbit coupling.", "search": "The learned potential PET-MAD-S 1.6 proposed the structures: it dropped the atom on up to ten spots of each face (or of one, where they're alike) and put it at 16 random places in the sheet, all within 3.5 Å of the defect's middle, and relaxed 1 way through, of which 1 had its minima relaxed in DFT. The minima and tops given here were then relaxed in r²SCAN+rVV10, with every atom free and the cell fixed, the tops by a climbing elastic band. The atom was also dropped into the widest channel in r²SCAN+rVV10 itself. The path is the lowest over all those hops, which may be joined through copies by symmetry. Hops that looked far lower than the highest weren't climbed. No path was tried on which the atom stays behind in place of one of the sheet's, so a lower route may exist. Bands were split at their relaxed dips, which then count as stops.", "lab_check": "The barriers are unchecked, as we found no measured one for a metal's passage through a known opening. Against related measurements, mostly on supported sheets or bulk crystals, r²SCAN+rVV10 missed two of our marks. Taking a top under the free atom's energy plus 0.3 eV as passable, it gave 4 of 5 reported outcomes (3 of them inferred with DFT's help), but not the only one that was blocked, Au at bilayer silica. For K on graphene it gave a binding 46% (0.46 eV) stronger, and a height just over 7% lower, than those on graphite, against marks of 25% and 7%. It met our marks on 6 bond lengths in graphene's holes (1.2% off on average; 4 are EXAFS fits of N-doped carbon powders) and on adatoms' sites and magnetism (5 of 6 right, but not Co's site).", "known_errors": "The search can miss a lower path or minimum. A second one, with other random starts and twice the effort, moved 5 of 58 random cases' barriers by over 0.1 eV: one down by 0.4 eV (53%), and four up by 8 to 14%. Another learned potential led DFT to a barrier over 0.1 eV lower in 2 of 27 (by 4 to 5%), and to such a deeper minimum in 1 of 28 (by 7% of its binding). Cells about twice as large moved 10 barriers by 0.05 eV on average (1.5% of their mean, but 45% of the smallest), and their binding energies by up to 7%, though the cases that depend most on the k-mesh weren't among them. In 4 cases VASP, on the same structures, differed by up to 0.02 eV in the barrier (at most 8%) and up to 0.13 eV in the binding energy (29% of that one).", "definitions": "A minimum counts if the guest has pulled none of the sheet's atoms from its place and lies within 4.3 Å of the defect's axis, or else only where no other was found. A landing is the lowest such one that an atom dropped from that side relaxed into, which can lie within the sheet, or at which the proposed paths stopped at over 0.5 Å from the middle on that side, if the way from there has the same top. A barrier is the path's top over that landing, so it leaves out the energy to get away again afterwards. The binding energy is the free atom's and the empty sheet's, less that of the deepest minimum that counts, which needn't lie on the path. A height is over the sheet's middle plane, as that lies about the atom. The solid metal is bcc Nb.", "empty_sheet": {"cell": "B33N33H6", "unstrained_lattice_constant_A": 2.499, "faces_are_alike": true, "widest_straight_channel_radius_to_the_nuclei_A": 1.73, "buckling_A": 0.03, "cell_moment_muB": {"r²SCAN+rVV10": 0.0, "HSE06+rVV10": 0.0, "rev-vdW-DF2": 0.0, "RPBE": 0.0}, "highest_filled_and_lowest_empty_level_from_the_upper_vacuum_eV": {"r²SCAN+rVV10": [-6.09, -1.19], "HSE06+rVV10": [-6.64, -1.07]}, "about": "This is the lowest form that was found from starts near the plain cut. One whose atoms have hopped to other sites could be lower.", "largest_move_as_the_opening_relaxed_A": 0.18}, "free_atom_moment_muB": {"r²SCAN+rVV10": 5.0, "HSE06+rVV10": 5.0, "rev-vdW-DF2": 5.0, "RPBE": 5.0}, "energies": {"barrier_from_above_eV": {"r²SCAN+rVV10": 0.51, "HSE06+rVV10": 0.6, "rev-vdW-DF2": 0.49, "RPBE": 0.44}, "binding_energy_eV": {"r²SCAN+rVV10": 1.32, "HSE06+rVV10": 1.27, "rev-vdW-DF2": 1.62, "RPBE": 0.93}, "top_over_the_free_atom_eV": {"r²SCAN+rVV10": -0.81, "HSE06+rVV10": -0.68, "rev-vdW-DF2": -1.13, "RPBE": -0.49}, "deepest_minimum_over_the_solid_metal_eV": {"r²SCAN+rVV10": 5.45}, "top_over_the_solid_metal_eV": {"r²SCAN+rVV10": 5.95}, "deepest_minimum_over_an_adatom_on_the_perfect_sheet_eV": {"r²SCAN+rVV10": -0.39, "HSE06+rVV10": -0.35, "rev-vdW-DF2": -0.59, "RPBE": -0.46}, "top_over_an_adatom_on_the_perfect_sheet_eV": {"r²SCAN+rVV10": 0.12, "HSE06+rVV10": 0.24, "rev-vdW-DF2": -0.1, "RPBE": -0.02}}, "agreement": {"barrier_from_above": "The 4 functionals span 0.16 eV (31% of r²SCAN+rVV10's value), and agree on the sign.", "binding_energy": "The 4 functionals span 0.69 eV (52% of r²SCAN+rVV10's value), and agree on the sign.", "top_over_the_free_atom": "The 4 functionals span 0.64 eV (79% of r²SCAN+rVV10's value), and agree on the sign."}, "rates": {"about": "log₁₀ of the passages a second of an atom at the upper landing, by Arrhenius's law with an assumed, and not calculated, attempt frequency of 10¹³ per second. It leaves out getting away on the far side, and the atom's leaving by easier ways.", "at_100_C": {"r²SCAN+rVV10": 6.1, "HSE06+rVV10": 4.9, "rev-vdW-DF2": 6.4, "RPBE": 7.1, "spread_in_decades": 2.2}, "at_400_C": {"r²SCAN+rVV10": 9.2, "HSE06+rVV10": 8.5, "rev-vdW-DF2": 9.3, "RPBE": 9.7, "spread_in_decades": 1.2}}, "landing_from_above": {"height_A": 0.54, "nearest_neighbours_A": {"H": [1.86, 2.06], "B": [2.28], "N": [2.31]}, "guest_hirshfeld_moment_muB": 2.5, "guest_bader_charge_e": 0.76, "largest_move_of_a_sheet_atom_A": 1.37, "cell_moment_muB": {"r²SCAN+rVV10": 3.0, "HSE06+rVV10": 3.0, "rev-vdW-DF2": 3.0, "RPBE": 3.0}, "highest_filled_and_lowest_empty_level_from_the_upper_vacuum_eV": {"r²SCAN+rVV10": [-3.81, -2.33], "HSE06+rVV10": [-4.28, -2.17]}}, "top_of_the_path": {"height_A": 0.09, "nearest_neighbours_A": {"H": [1.82], "B": [2.2]}, "guest_hirshfeld_moment_muB": 2.42, "guest_bader_charge_e": 0.78, "largest_move_of_a_sheet_atom_A": 1.25, "cell_moment_muB": {"r²SCAN+rVV10": 3.0, "HSE06+rVV10": 3.0, "rev-vdW-DF2": 3.0, "RPBE": 3.0}, "highest_filled_and_lowest_empty_level_from_the_upper_vacuum_eV": {"r²SCAN+rVV10": [-3.46, -2.24], "HSE06+rVV10": [-3.85, -2.01]}, "energy_of_bending_the_sheet_alone_eV": 2.77}, "path": {"about": "From above to below, in r²SCAN+rVV10. Energies count from the landing from above, and the images' include the smearing's entropy.", "steps": [{"minimum_eV": 0.0, "height_A": 0.54, "nearest_neighbours_A": {"H": [1.86, 2.06], "B": [2.28], "N": [2.31]}}, {"hop": "climbed", "top_eV": 0.17, "images_height_A": [0.54, 0.49, 0.38, 0.27, 0.2], "images_eV": [0.0, 0.01, 0.04, 0.17, 0.16], "images_cell_moment_muB": [3.0, 3.0, 3.0, 3.0, 3.0]}, {"minimum_eV": 0.16, "height_A": 0.2, "nearest_neighbours_A": {"H": [1.89, 2.03], "N": [2.27], "B": [2.38]}}, {"hop": "a copy of another by symmetry", "top_eV": 0.51, "images_height_A": [0.2, 0.5, 0.09, -0.6], "images_eV": [0.16, 0.19, 0.51, 0.02], "images_cell_moment_muB": [3.0, 3.0, 3.0, 3.0]}, {"minimum_eV": 0.0, "height_A": -0.54, "nearest_neighbours_A": {"H": [1.86, 2.06], "B": [2.28], "N": [2.31]}}], "crosses_this_far_from_the_axis_A": 0.6, "higher_paths_tops_eV": [0.59]}, "structures": {"about": "Cartesian positions in Å, from r²SCAN+rVV10, of the guest and of 24 of the sheet's atoms about its way.", "cell": [[14.996, 0.0, 0.0], [-7.498, 12.987, 0.0], [0.0, 0.0, 14.0]], "empty": ["B -1.25 3.62 0.00", "N 0.00 2.95 0.00", "B 2.51 -2.89 0.01", "N 2.56 -1.48 0.01", "B 2.53 1.46 0.01", "N 3.75 0.73 0.01", "B 1.25 3.62 0.00", "N 2.51 2.89 0.01", "B 3.76 -0.72 0.01", "N -3.75 0.73 -0.01", "B -2.51 -2.89 -0.01", "N -1.25 -3.62 -0.01", "B -3.76 -0.72 -0.01", "N -2.56 -1.48 -0.02", "B -2.53 1.46 -0.01", "N -2.51 2.89 0.00", "B 0.00 -2.92 0.00", "N 1.25 -3.62 0.00", "H 0.00 -1.73 -0.01", "H -1.69 -0.97 -0.02", "H -1.50 0.86 -0.01", "H 0.00 1.95 0.01", "H 1.50 0.86 0.01", "H 1.69 -0.97 0.02"], "landing_from_above": ["Nb 0.54 -0.59 0.41", "B -1.25 3.62 0.13", "N -0.01 2.96 0.01", "B 2.50 -2.93 -0.12", "N 2.52 -1.48 -0.38", "B 2.53 1.47 -0.29", "N 3.75 0.73 -0.28", "B 1.24 3.62 -0.04", "N 2.50 2.89 -0.13", "B 3.77 -0.72 -0.25", "N -3.75 0.73 0.10", "B -2.50 -2.89 -0.10", "N -1.24 -3.57 -0.08", "B -3.76 -0.72 -0.01", "N -2.57 -1.47 -0.20", "B -2.54 1.46 0.26", "N -2.50 2.89 0.20", "B 0.01 -2.78 0.09", "N 1.26 -3.60 -0.02", "H -0.08 -2.09 1.32", "H -1.70 -1.02 -0.44", "H -1.51 0.85 0.49", "H -0.03 1.95 -0.08", "H 1.49 0.92 -0.63", "H 1.94 -1.26 -1.20"], "top_of_the_path": ["Nb 0.04 -0.61 0.11", "B -1.25 3.62 0.04", "N -0.01 2.96 -0.21", "B 2.49 -2.91 -0.09", "N 2.50 -1.46 -0.32", "B 2.55 1.48 -0.57", "N 3.76 0.73 -0.39", "B 1.25 3.62 -0.25", "N 2.50 2.90 -0.37", "B 3.74 -0.72 -0.27", "N -3.75 0.73 0.42", "B -2.50 -2.91 0.23", "N -1.25 -3.60 0.12", "B -3.75 -0.72 0.39", "N -2.53 -1.49 0.50", "B -2.53 1.48 0.47", "N -2.49 2.88 0.23", "B 0.00 -2.81 0.04", "N 1.25 -3.61 0.00", "H 0.01 -1.92 -1.15", "H -1.83 -1.20 1.20", "H -1.49 0.91 0.78", "H -0.04 1.96 -0.37", "H 1.55 0.91 -0.95", "H 1.86 -1.20 -1.08"]}, "run_times": ["relaxation with r²SCAN+rVV10 in our DFT code (2 atoms): 4 s on 8 vCPUs (AMD EPYC).", "starting structures, relaxed by the learned potential PET-MAD-S 1.6 (72 atoms): 82 s on 4 vCPUs (AMD EPYC).", "r²SCAN+rVV10 relaxations in our DFT code, with searches for lower electronic states, 12 runs (72 to 73 atoms): 33 to 1,318 s each on 16 vCPUs (AMD EPYC, AMD EPYC 9755, Intel Xeon).", "a search for resting places and paths, by the learned potential PET-MAD-S 1.6 (73 atoms): 513 s on 8 vCPUs (AMD EPYC).", "r²SCAN+rVV10 climbing elastic band in our DFT code, with a search for lower electronic states at its top, 4 runs (73 atoms): 391 to 1,226 s each on 16 vCPUs (AMD EPYC, Intel Xeon).", "single points in our DFT code, with searches for lower electronic states, by r²SCAN+rVV10, rev-vdW-DF2, RPBE, 4 runs (1 to 73 atoms): 76 to 277 s each on 16 vCPUs (AMD EPYC, AMD EPYC 9755, Intel Xeon).", "HSE06+rVV10 single point in our DFT code, started from r²SCAN+rVV10's, with searches for lower electronic states (73 atoms): 33 s on one H100.", "HSE06+rVV10 single point in our DFT code, started from r²SCAN+rVV10's, with searches for lower electronic states (73 atoms): 842 s on 16 vCPUs (Intel Xeon).", "single points in our DFT code, with searches for lower electronic states, by r²SCAN+rVV10 (72 atoms): 48 s on 16 vCPUs (Intel Xeon).", "HSE06+rVV10 single point in our DFT code, started from r²SCAN+rVV10's, with searches for lower electronic states, 2 runs (1 to 72 atoms): 22 to 27 s each on one H200.", "r²SCAN+rVV10 relaxation of the solid metal in our DFT code (1 atoms): 13 s on 8 vCPUs (AMD EPYC)."]}